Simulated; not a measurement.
{"material": "AuSb₂", "family": "compounds of solder joints and wire bonds", "design": {"compound": "AuSb2", "pad": "Au", "solder": "Sb"}, "formula": "AuSb2", "started_from": "a measured structure of the plain compound (Acta Chemica Scandinavica, 1967; Crystallography Open Database 9016730)", "space_group_of_that_start": "Pa-3", "method": "r²SCAN, at 0 K, with the cell and atoms relaxed and without spin–orbit coupling", "check_against_measurements": {"summary": "For plain compounds the change of volume passed its check against diffraction, where differences between two missed by 1.6 percentage points (root mean square, 106 crystals), or 2.1 for those of Fe and Co (19). Differences in the heat missed calorimetry's by 11 kJ for each mole of atoms on 44 crystals, and by 9 on 8 of Fe and Co. Young's modulus was compared with measurements on 15, one of them calculated in another structure, while Fe₃Al, tried later, gave no value. The energy above rivals is unchecked.", "properties": {"change of volume": {"bar": "met", "least_change_taken_as_resolved": "2.2 percentage points"}, "heat of reaction": {"bar": "missed, with an error in a change of 11 kJ for each mole of atoms, against a bar of 8 and 27 for predicting no change", "least_change_taken_as_resolved": "11.1 kJ/mol of atoms"}, "Young's modulus": {"bar": "missed, with an error in a ratio of a factor of 1.33, against a bar of 1.22 and 1.58 for predicting no change", "least_change_taken_as_resolved": "34%"}}}, "warnings": "The compound is in the lowest of the ordered structures that were tried, which isn't always the one that is known, and it may form only when hot or under pressure. Most measured compounds of Cu, Ni, Fe and Co give out more heat than is calculated, so a positive heat needn't mean that one doesn't form. The rivals are the elements and a list of binary compounds, calculated in the same way, with no solid solutions or ternary compounds. Phonons aren't tested.", "volume_change_on_forming_from_the_solid_elements_percent": -5.36, "heat_of_formation_kJ_per_mole_of_atoms": -5.77, "energy_above_its_rivals_kJ_per_mole_of_atoms": -5.77, "rivals_lowest_mixture_by_shares_of_the_atoms": {"Au": 0.333, "Sb": 0.667}, "largest_move_of_an_atom_on_relaxing_angstrom": 0.01, "largest_strain_of_the_cells_shape_percent": 0.0, "passes_the_test_of_stability": true, "test_of_stability": "On relaxing, no atom moves by over 0.6 Å and the cell's shape strains by at most 12%. The crystal also lies at most 5 kJ for each mole of atoms above its rivals, or, if the compound without additives already lies above its own rivals, at most 5 kJ more than that.", "volume_cubic_angstrom_per_atom": 25.471, "density_g_per_cm3": 9.572, "structure_before_relaxing": {"cell_angstrom": [[6.658, 0.0, 0.0], [0.0, 6.658, 0.0], [0.0, 0.0, 6.658]], "symbols": ["Au", "Au", "Au", "Au", "Sb", "Sb", "Sb", "Sb", "Sb", "Sb", "Sb", "Sb"], "fractional_positions": [[0.0, 0.0, 0.0], [0.5, 0.0, 0.5], [0.5, 0.5, 0.0], [0.0, 0.5, 0.5], [0.376, 0.376, 0.376], [0.624, 0.624, 0.624], [0.124, 0.624, 0.876], [0.876, 0.376, 0.124], [0.876, 0.124, 0.624], [0.124, 0.876, 0.376], [0.624, 0.876, 0.124], [0.376, 0.124, 0.876]]}, "structure_after_relaxing": {"cell_angstrom": [[6.7361, 0.0, 0.0], [0.0, 6.7361, 0.0], [0.0, 0.0, 6.7361]], "symbols": ["Au", "Au", "Au", "Au", "Sb", "Sb", "Sb", "Sb", "Sb", "Sb", "Sb", "Sb"], "fractional_positions": [[0.0, 0.0, 0.0], [0.5, 0.0, 0.5], [0.5, 0.5, 0.0], [0.0, 0.5, 0.5], [0.37656, 0.37656, 0.37656], [0.62344, 0.62344, 0.62344], [0.12344, 0.62344, 0.87656], [0.87656, 0.37656, 0.12344], [0.87656, 0.12344, 0.62344], [0.12344, 0.87656, 0.37656], [0.62344, 0.87656, 0.12344], [0.37656, 0.12344, 0.87656]]}, "hill_moduli_GPa": {"young": 79.9, "bulk": 80.9, "shear": 29.9}, "elastic_constants_in_the_relaxed_structures_axes_GPa": [[131.9, 55.4, 55.4, 0.0, 0.0, 0.0], [55.4, 131.9, 55.4, 0.0, 0.0, 0.0], [55.4, 55.4, 131.9, 0.0, 0.0, 0.0], [0.0, 0.0, 0.0, 25.4, 0.0, 0.0], [0.0, 0.0, 0.0, 0.0, 25.4, 0.0], [0.0, 0.0, 0.0, 0.0, 0.0, 25.4]], "elasticity": "Voigt order xx, yy, zz, yz, xz, xy, with engineering shears, from stresses under strains of about 1% with the atoms relaxed. The moduli are Hill's means for random grains.", "run_times": ["r²SCAN relaxation of the cell, 2 runs (12 atoms): 14 to 25 s each on 16 vCPUs (AMD EPYC, Intel Xeon).", "r²SCAN relaxation in a strained cell, 3 runs (12 atoms): 41 to 54 s each on 16 vCPUs (AMD EPYC).", "r²SCAN bands in the DFT code (12 atoms): 8 s on 16 vCPUs (AMD EPYC)."]}